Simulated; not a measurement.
{"formula": "EuH2", "space_group": "P6_3/mmc", "property": "band gap", "method": {"name": "HSE06, without phonons or spin–orbit coupling", "program": "our DFT code", "known_error": "In our tests on three rock-salt chalcogenides of divalent europium, HSE06's gap was 1 to 1.5 eV narrower than the measured one, and we have no test on its other compounds."}, "notes": ["The least direct gap is taken within one spin.", "With divalent europium this gap depends on the code: VASP's is usually about 0.3 eV narrower than our DFT code's.", "HSE06's band edges were sought on its k-mesh, at points where the ground state's bands lie at or near their edges, and where its own levels pointed to a narrower gap. So a place that symmetry doesn't fix is usually taken from those bands, and is only rough.", "HSE06 with spin–orbit coupling isn't set up here for magnets.", "Coordinates of k are in the reciprocal axes of the conventional cell.", "The remaining notes are on the crystal's structure and ground state.", "r²SCAN can make the volume of a compound of divalent Eu 5% too small.", "r²SCAN can choose the wrong magnetic order in a metal."], "caution": "The crystal's structure or ground state is in some doubt; see the notes after the results.", "values": {"band_gap_eV": 0.16, "gap_type": "indirect", "valence_top_at": "Γ", "conduction_bottom_at": "H", "least_direct_gap_eV": 1.53, "least_direct_gap_at": "near k = (0, 0, 0.29)", "band_gap_with_spin_orbit_eV": null}, "measured": ["Measured on EuH2 (Pnma): band gap 1.85 eV (optical absorption)."], "structure": {"cell": {"a": 3.989, "c": 5.469}, "sites": [["Eu", "2c", "1/3", "2/3", 0.25], ["H", "2a", 0, 0, 0], ["H", "2d", "1/3", "2/3", 0.75]], "relaxed_in": "r²SCAN", "starting_structure": "a calculated one from the Open Quantum Materials Database"}, "ground_state": {"method": "r²SCAN", "program": "our DFT code", "energy_above_hull_meV_per_atom": 35, "band_gap_eV": 0.0, "magnetic_order": "ferromagnetic"}, "notes_on_the_results": {"notes": ["Both edges belong to the majority spin.", "The remaining notes are on the crystal's structure and ground state.", "The crystal lies 35 meV per atom above another structure of this formula, a measured one (COD 1521434) in space group Pnma.", "r²SCAN puts europium's filled 4f states too high, which often closes a gap, and then makes its magnetic order unreliable. In that functional the crystal's electrons nearly fill whole bands, so the real one may well be a semiconductor."]}, "run_times": {"this_property": ["Our DFT code, HSE06 single point with band energies (6 atoms, 245 k-points, bands at 3 k-points, spin-polarised): 23 s on 16 vCPUs (AMD EPYC).", "Our DFT code, PBEsol+U single point, 2 runs (6 atoms, 48 k-points, spin-polarised): 5 to 6 s each on 4 vCPUs (AMD EPYC).", "Our DFT code, PBEsol+U search for the lowest filling of the orbitals (6 atoms, 48 k-points, spin-polarised, light settings): 6 s on 4 vCPUs (AMD EPYC).", "Our DFT code, HSE06 single point with band energies (6 atoms, 245 k-points, bands at 3 k-points, spin-polarised): 74 s on 16 vCPUs (AMD EPYC).", "Together these used 27 vCPU-minutes."]}}